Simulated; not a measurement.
{"formula": "Ba2MnPdO6", "space_group": "R-3m", "property": "a calculation that gave no result", "of": {"calculation": "magnetocrystalline anisotropy", "settings": {"functional": "r2SCAN", "self-consistent": false}}, "method": {"name": "magnetocrystalline anisotropy, for the crystal as relaxed in r²SCAN+U (U = 1.7 eV on Mn)", "program": "dft"}, "notes": ["The remaining notes are on the crystal's structure and ground state.", "In our tests on oxides, the gap in r²SCAN with a U missed measured ones by 0.5 eV on average, and was about as often too wide as too narrow.", "r²SCAN+U can choose the wrong magnetic order, or give one to a crystal that really has none."], "caution": "The crystal's structure or ground state is in some doubt; see the notes after the results.", "structure": {"cell": {"a": 5.717, "c": 28.336}, "sites": [["Ba", "6c", 0, 0, 0.1227], ["Ba", "6c", 0, 0, 0.2902], ["Mn", "3a", 0, 0, 0], ["Mn", "3b", 0, 0, 0.5], ["Pd", "6c", 0, 0, 0.4099], ["O", "18h", 0.149, 0.851, 0.4574], ["O", "18h", 0.1569, 0.8431, 0.04]], "relaxed_in": "r²SCAN+U (U = 1.7 eV on Mn)", "starting_structure": "a calculated one from the Alexandria database"}, "ground_state": {"method": "r²SCAN+U", "program": "dft", "energy_above_hull_meV_per_atom": 52, "magnetic_order": "antiferromagnetic", "kind_of_order_is_decided_in_this_method": false}, "notes_on_the_results": {"notes": ["The anisotropy is not settled, since the spins' response to spin–orbit coupling comes out unstable. An unstable response may be the method's fault, or the calculated collinear order may be no minimum.", "The remaining notes are on the crystal's structure and ground state.", "The magnetic order is undecided, since the lowest states are too close to rank with confidence."]}, "run_times": {"this_calculation": ["r²SCAN single point with force-theorem magnetic anisotropy, stopped by an error, 3 runs (40 atoms, 45 k-points, spin-polarised): 2.2 to 5.3 min each on 16 vCPUs (AMD EPYC), summing to 9.8 min."]}}